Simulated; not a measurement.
{"formula": "TiCuSi2", "space_group": "P4/nmm", "property": "optical response and colour of a metal", "method": {"name": "r²SCAN", "program": "dft", "known_error": "In our tests on 21 metals, its reflectance near 633 nm missed the measured one by 4 percentage points in the median, but by 19 to 28 in copper, TiN and AuAl₂, and in an earlier test by 38 in VN."}, "notes": ["The spectrum is that of independent particles, without local fields or spin–orbit coupling. The free electrons' damping isn't calculated, but taken as 0.1 eV. The transitions between bands are smeared by 0.1 eV, and their lifetimes, which would smooth peaks and dips, are left out.", "A reflectance is a flat surface's at normal incidence, and the colour is that of its mirror reflection in daylight. They and ε are means over polarisations. The film is free-standing and has that mean ε, and the sunlight is AM1.5G. The sphere is far smaller than the wavelength, and a value for a range is a mean over photon energy.", "r²SCAN puts the filled d bands of Cu too high, so any transitions from them begin too low, in a true metal by some tenths of an eV.", "The lowest plasmon is taken as the first energy at which ε₁ rises through zero with an ε₂ under 2, or under 5 if that zero is sharp. The strongest peak of energy loss can lie far higher. Over 8 eV ε₁ often grazes zero, so the plasmon can be many eV wide, and another zero could have counted. Its energy hasn't been tested against measurement."], "values": {"unscreened_plasma_energy_of_free_electrons_eV": 4.16, "least_unscreened_plasma_energy_over_polarisations_eV": 3.71, "polarisation_of_plasmon_and_onset": "across c", "lowest_plasmon_eV": 18.94, "interband_onset_eV": null, "reflectance_percent": {"450 nm": 50, "550 nm": 51, "633 nm": 56, "650 nm": 57}, "permittivity_at_633_nm": {"ε1": 1.8, "ε2": 26}, "interband_ε2": {"0.5 eV": 40, "0.75 eV": 23, "1 eV": 27, "1.25 eV": 21, "1.5 eV": 26, "2 eV": 24, "3 eV": 16, "5 eV": 14}, "colour_CIELAB": {"L*": 77, "a*": 3, "b*": 2, "C*": 4}, "sunlight_absorbed_by_an_opaque_piece_percent": 45, "daylight_through_a_10_nm_film_percent": 22, "width_of_hyperbolic_range_eV": 0.0, "absorption_of_a_small_sphere_in_water_um2_per_um3": {"400 to 700 nm": 12, "700 to 1350 nm": 4.5}, "mean_interband_ε2_from_800_to_2500_nm": 25}, "structure": {"origin_choice": 2, "cell": {"a": 3.572, "c": 8.518}, "sites": [["Ti", "2c", 0.25, 0.25, 0.2687], ["Cu", "2a", 0.75, 0.25, 0], ["Si", "2b", 0.75, 0.25, 0.5], ["Si", "2c", 0.25, 0.25, 0.8127]], "relaxed_in": "r²SCAN", "starting_structure": "a calculated one from the Alexandria database"}, "ground_state": {"method": "r²SCAN", "program": "dft", "energy_above_hull_meV_per_atom": 0, "magnetic_order": "none"}, "notes_on_the_results": {"notes": ["The free electrons' plasma energy is 4.16 eV (4.4 across c and 3.7 along c). The plasmon is given for light polarised across c, where the crystal conducts best. That polarisation's ε₁ first rises through zero at 0.87 eV, but with an ε₂ of 24 that is too damped to count as a plasmon. The lowest zero that is sharp, or has little loss, is the plasmon at 18.94 eV.", "Up to 8 eV, the mean ε₂ of the transitions between bands has a local peak of 30 at 1.8 eV. For light polarised across c, the ε₂ of the transitions between bands is already over 1 at 0.3 eV, the lowest energy that is looked at, so no onset is given. A clear window, in which it stays under 1 just above the plasmon, is looked for only where the plasmon lies under 5 eV.", "At 633 nm, depending on the polarisation, it reflects 58% across c and 54% along c, a contrast of 4 points.", "The absorption of a small sphere of it in water has no strong, clear peak between 0.5 and 5 eV, but rises to 38 μm² per μm³ by 5 eV. The sphere's plasmon needs ε₁ near −3.5 and a small ε₂.", "From 3.84 eV to 4.25 eV, ε₁ is negative for one polarisation and positive for another, and that is the widest of several such stretches. But to count as hyperbolic it has to be larger in size than ε₂ in both, and no such range is 0.05 eV wide. Within that stretch it comes nearest at 3.92 eV, where ε is 1.4 + 15i across c and −1.6 + 18i along c."]}, "run_times": {"this_property": ["r²SCAN single point with independent-particle optics (8 atoms, 576 k-points, 45 empty bands): 3.5 min on 4 vCPUs (AMD EPYC)."]}}